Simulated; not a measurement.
{"formula": "Y3InTe6", "space_group": "Cmc2_1", "property": "band gap", "method": {"name": "HSE06, without phonons or spin–orbit coupling, but for the values that name the coupling", "program": "dft", "known_error": "In our tests on 150 semiconductors to which it gave 1 to 4 eV, HSE06 missed the measured gap by 0.3 eV on average, and was up to about 1 eV too narrow in ionic ones."}, "notes": ["HSE06's band edges were sought on its k-mesh, at points where the ground state's bands lie at or near their edges, and where its own levels pointed to a narrower gap. So a place that symmetry doesn't fix is usually taken from those bands, and is only rough.", "The change that spin–orbit coupling makes to the gap is from HSE06 made self-consistent with it.", "HSE06's band edges weren't searched for again with the coupling, so its gap with that may really be narrower.", "In our tests on 16 gaps under 4 eV, HSE06 with the coupling was 0.2 eV narrower than measured on average, and it can be 1 eV narrower in an ionic crystal.", "Coordinates of k are in the reciprocal axes of the conventional cell."], "caution": "The crystal's structure or ground state is in some doubt; see the notes after the results.", "values": {"band_gap_eV": 1.36, "gap_type": "indirect", "valence_top_at": "zone-boundary point k = (0, 1, 0)", "conduction_bottom_at": "near k = (0, 0, 0.33)", "least_direct_gap_eV": 1.58, "least_direct_gap_at": "zone-boundary point k = (0, 1, 0)", "band_gap_with_spin_orbit_eV": 1.23, "least_direct_gap_with_spin_orbit_eV": 1.42}, "structure": {"cell": {"a": 12.069, "b": 14.922, "c": 7.32}, "sites": [["Y", "4a", 0, 0.0923, 0], ["Y", "8b", 0.1825, 0.4037, 0.108], ["In", "4a", 0, 0.2935, 0.6355], ["Te", "4a", 0, 0.2769, 0.2596], ["Te", "4a", 0, 0.4655, 0.8019], ["Te", "8b", 0.1641, 0.0391, 0.3008], ["Te", "8b", 0.1759, 0.2262, 0.8424]], "relaxed_in": "r²SCAN+rVV10", "starting_structure": "a calculated one from the Alexandria database"}, "ground_state": {"method": "r²SCAN+rVV10", "program": "dft", "energy_above_hull_meV_per_atom": 50, "band_gap_eV": 0.99, "band_gap_with_spin_orbit_eV": 0.88, "magnetic_order": "none"}, "notes_on_the_results": {"notes": ["The remaining notes are on the crystal's structure and ground state.", "The ground state's band edges weren't searched for again with spin–orbit coupling, so its gap with that may be too wide."]}, "run_times": {"this_property": ["HSE06 single point with band energies (20 atoms, 16 k-points, bands at 2 k-points): 39 s on 32 vCPUs (AMD EPYC).", "HSE06 single point with band energies (20 atoms, 8 k-points, bands at 1 k-point): 27 s on 16 vCPUs (AMD EPYC).", "HSE06+SOC single point with band energies (20 atoms, 8 k-points, bands at 1 k-point): 2.6 min on 32 vCPUs (AMD EPYC).", "Together these used 1.9 vCPU-hours."]}}